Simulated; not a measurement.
{"material": "amorphous SiO₂/largely crystalline HfO₂ with an oxide layer of 50% Mg and 50% Sr, at 10.9×10¹⁴ cations/cm²", "family": "thinner and thicker dipole layers between amorphous silica and largely crystalline hafnia", "design": {"dopant": "Mg", "codopant": "Sr", "share": 50, "cations": 12}, "added_cations_1e14_per_cm2": {"Mg": 5.44, "Sr": 5.44}, "method": "Learned potentials made this structure. NEP89 quenched the two films, and PET-MAD relaxed them, and then, with every mass set to 25 u, melted the middle of the stack at 5000 K, held it at 3200 K for 4.5 ps, cooled it to 1400 K in 9 ps and then to 100 K, and relaxed it. r²SCAN at 500 eV (PAW, Γ point, dipole correction) then relaxed it for up to 12 steps, towards 0.12 eV/Å. Atoms tagged 0 stayed where the potentials put them, and those tagged 2 moved as one body. The undoped stacks' and crystalline oxides' values were calculated beforehand in the DFT code, with the same PAW files. A threshold shift is the vacuum step of a blank, which is the same stack with a layer of HfO₂, less this stack's. The blank's layer has as many cations as this one. What HSE06 adds to the blank is taken from a blank with eight. No cell was tested for whether bonds still join the silica to the hafnia.", "check_against_measurements": "At this dose the method failed its check. With La, Al and Y, mean shifts from the blank were 0.37 V off, where predicting no shift gives 0.29, though the three came out in the measured order. From the stack with no layer, which wasn't the check's zero, they were 0.20 V off. The measured values were interpolated or scaled from other doses, and the other elements and quantities are unchecked at this one. Measured with Mg alone, in other stacks: −0.2 V (Ritzenthaler et al., ICICDT 2015) and −0.5 V (Sato et al., VLSI Symposium 2008), both at unknown doses. Measured with Sr alone, in other stacks: the most negative of five caps of unknown dose (Kirsch et al., Applied Physics Letters, 2008), whose shifts were 0.25 to 0.6 V in size (Sivasubramani et al., VLSI Symposium 2007).", "limits": "There is no silicon channel, gate metal or fixed charge, and the layer was put at the interface by hand. The potentials have no explicit long-range electrostatics. PET-MAD's energies favour large dipoles more than r²SCAN's do, so it probably exaggerates differences between layers. The slab's free faces can set its gap. The melt's height is fixed by an assumed volume for each oxide, which the added thickness mostly repeats.", "note": "This is one small glass. Its step scatters from glass to glass by 0.6 to 1.2 V, depending on the layer, so only the mean of many is a prediction. A state's shares are as the DFT code divides it among the atoms, and another division would give other shares.", "zero_of_the_shifts": "The blank only adds HfO₂ to HfO₂, which should shift nothing, yet its vacuum step lies 0.41 ± 0.05 V from that of the stack with no layer, for an unknown cause. So the zero of these shifts is unsure by about that much, and those from the blank were mostly more negative than the measured ones.", "threshold_shift_of_all_cells_V": {"mean": -1.234, "standard_error": 0.091, "cells": 128, "mean_from_the_stack_with_no_layer": -0.824}, "r2SCAN": {"vacuum_step_hafnia_less_silica_eV": -0.896, "slab_gap_eV": 3.532, "highest_filled_state_shares": {"O": 0.95, "Si": 0.03, "Hf": 0.01, "Mg": 0.0, "Sr": 0.01}, "lowest_empty_state_shares": {"O": 0.41, "Si": 0.0, "Hf": 0.57, "Mg": 0.0, "Sr": 0.0}, "threshold_shift_V": -0.959, "largest_force_left_eV_per_angstrom": 0.102, "dopants": {"Mg": {"effective_coordination_number": 4.22, "oxygen_bond_angstrom": 2.039, "share_of_its_oxygens_on_Si": 0.77, "share_of_its_oxygens_on_Hf": 0.32}, "Sr": {"effective_coordination_number": 5.7, "oxygen_bond_angstrom": 2.548, "share_of_its_oxygens_on_Si": 0.62, "share_of_its_oxygens_on_Hf": 0.53}}, "Si_O_Si_bridges": 37, "oxygens_on_one_Si": 23, "O_O_bonds": 0}, "structure_from_the_learned_potentials": {"cell_angstrom": [10.5, 10.5, 30.0], "elements": "O O Si O O Si O Si Si O O O Si O O O O O O O O O O Si O O O O O Si Si O Si Si O O O O Si O O O O Si Si O Si Si Si O O Si Si O Si O O O Si O O O Si O Si O O Si O O O Si O O Hf O O O Hf O Hf O O O O O O Hf O O Hf O O O O O Hf O Hf O Hf O Hf O Hf Hf O Hf Hf Hf O Hf O O Hf O O Hf O Hf O Hf O O O O O O O O Hf Hf O Hf O O O O Hf O Hf O O O O Mg Sr Sr Sr Mg Mg O O O O O Sr O Mg Sr Mg O O Sr O Mg O O", "tags": "101110010000011110111100011001100101111000100010100000101101001000011010121221211211122112111121122211222212222121212122112212211112111222211212111111111111111111111111", "positions_angstrom": [[6.491, 4.08, 15.669], [4.267, 9.809, 8.948], [2.918, 1.11, 14.897], [2.005, 8.67, 14.873], [1.937, 0.662, 16.172], [1.011, 0.326, 6.901], [6.202, 9.382, 7.028], [8.192, 10.124, 14.834], [4.406, 6.244, 7.37], [1.91, 1.123, 5.799], [3.037, 5.492, 7.76], [6.726, 3.792, 5.34], [10.164, 8.204, 6.788], [1.174, 6.628, 10.091], [9.738, 9.766, 15.219], [2.252, 7.759, 12.541], [6.426, 1.308, 11.008], [7.624, 4.59, 7.758], [1.892, 9.066, 10.512], [6.923, 7.038, 11.377], [2.776, 2.707, 14.669], [3.098, 0.715, 10.59], [8.337, 10.475, 8.018], [10.288, 6.881, 9.33], [7.386, 8.302, 9.067], [1.995, 3.976, 9.527], [8.336, 9.364, 11.337], [5.408, 3.419, 7.622], [9.9, 5.67, 8.324], [2.42, 7.315, 10.887], [8.036, 4.388, 15.614], [10.489, 1.35, 7.606], [3.357, 1.663, 6.326], [2.348, 4.322, 11.111], [8.288, 2.269, 6.686], [2.419, 0.511, 13.412], [1.039, 4.219, 12.048], [6.799, 10.339, 18.516], [7.926, 8.022, 10.583], [9.252, 4.658, 5.836], [2.946, 2.609, 7.607], [0.332, 9.541, 6.175], [3.888, 7.774, 10.39], [2.288, 4.052, 7.935], [7.985, 3.82, 6.368], [8.599, 2.178, 9.322], [7.514, 2.426, 10.558], [4.647, 9.438, 7.407], [2.746, 10.077, 9.505], [0.233, 6.815, 6.153], [1.908, 10.267, 8.125], [6.268, 4.406, 8.611], [8.918, 1.454, 7.925], [4.84, 5.424, 6.004], [7.026, 9.325, 17.289], [10.433, 8.205, 8.402], [3.131, 5.756, 11.289], [8.809, 3.358, 14.444], [7.622, 9.087, 7.682], [9.229, 7.009, 10.524], [4.16, 0.255, 6.554], [5.475, 5.844, 8.578], [8.94, 2.216, 13.321], [4.175, 7.852, 7.16], [10.364, 5.351, 6.792], [8.543, 8.26, 6.629], [1.026, 4.237, 6.934], [1.58, 7.318, 14.061], [8.586, 6.277, 19.482], [4.233, 2.712, 5.41], [6.513, 3.687, 10.043], [5.255, 3.833, 6.025], [7.827, 3.972, 20.082], [6.684, 0.785, 24.6], [6.429, 2.541, 20.492], [6.687, 4.285, 24.61], [1.433, 0.783, 24.6], [5.685, 6.082, 18.934], [2.728, 9.526, 24.231], [2.645, 8.442, 17.569], [6.894, 5.946, 20.512], [9.454, 2.533, 22.84], [5.403, 0.81, 21.044], [0.278, 0.726, 21.025], [6.1, 7.752, 21.018], [9.125, 7.785, 24.652], [6.732, 6.032, 22.648], [4.275, 4.597, 19.096], [5.449, 4.398, 21.003], [6.729, 9.535, 22.643], [1.48, 5.924, 20.491], [10.409, 1.697, 13.037], [3.208, 6.753, 19.947], [4.626, 9.254, 19.5], [6.733, 2.541, 22.646], [5.244, 2.872, 18.853], [9.446, 4.343, 18.926], [1.481, 6.029, 22.648], [2.731, 2.529, 24.234], [6.685, 7.786, 24.601], [6.521, 9.678, 20.445], [7.855, 1.128, 20.479], [7.98, 9.532, 24.226], [4.201, 9.528, 22.84], [0.067, 0.783, 23.126], [7.981, 2.531, 24.23], [2.027, 6.054, 14.934], [7.981, 6.032, 24.233], [2.729, 6.027, 24.235], [0.066, 7.782, 23.127], [3.874, 7.779, 24.658], [1.084, 9.416, 16.538], [3.879, 4.277, 24.66], [2.615, 4.112, 20.096], [5.315, 7.779, 23.13], [0.43, 7.658, 20.647], [4.203, 6.029, 22.847], [5.045, 7.181, 11.921], [1.432, 7.779, 24.603], [0.07, 4.282, 23.131], [7.292, 10.462, 16.129], [9.479, 0.481, 19.589], [9.125, 0.779, 24.651], [9.452, 9.533, 22.835], [3.37, 3.196, 11.69], [3.873, 0.774, 24.653], [1.483, 2.539, 22.647], [4.816, 6.574, 13.704], [0.17, 4.327, 20.963], [0.541, 5.742, 18.656], [4.291, 7.64, 18.424], [5.32, 4.281, 23.134], [5.074, 9.177, 12.416], [1.382, 2.482, 20.433], [5.646, 8.482, 17.067], [4.206, 2.532, 22.847], [1.479, 9.53, 22.644], [9.129, 4.28, 24.654], [5.315, 0.779, 23.128], [8.59, 9.131, 19.967], [9.74, 7.799, 18.788], [1.436, 4.282, 24.608], [8.313, 2.896, 11.91], [9.453, 6.032, 22.844], [8.501, 5.808, 14.996], [1.736, 2.528, 12.976], [9.466, 5.409, 12.753], [4.825, 8.728, 14.848], [4.247, 4.638, 15.044], [4.528, 1.971, 10.814], [9.182, 7.544, 15.428], [10.484, 7.394, 13.738], [3.528, 5.555, 17.484], [7.49, 8.91, 14.07], [0.164, 9.747, 18.416], [0.137, 7.556, 16.854], [4.314, 0.793, 17.85], [8.249, 8.278, 17.333], [6.851, 10.121, 12.352], [2.273, 9.516, 20.357], [1.714, 6.294, 16.931], [8.812, 4.189, 17.086], [2.581, 1.285, 19.569], [0.079, 9.755, 12.688], [10.271, 2.424, 19.079], [3.24, 9.85, 12.099], [4.354, 0.55, 15.352], [8.035, 0.859, 13.692]]}, "structure_after_r2SCAN": {"cell_angstrom": [10.5, 10.5, 30.0], "elements": "O O Si O O Si O Si Si O O O Si O O O O O O O O O O Si O O O O O Si Si O Si Si O O O O Si O O O O Si Si O Si Si Si O O Si Si O Si O O O Si O O O Si O Si O O Si O O O Si O O Hf O O O Hf O Hf O O O O O O Hf O O Hf O O O O O Hf O Hf O Hf O Hf O Hf Hf O Hf Hf Hf O Hf O O Hf O O Hf O Hf O Hf O O O O O O O O Hf Hf O Hf O O O O Hf O Hf O O O O Mg Sr Sr Sr Mg Mg O O O O O Sr O Mg Sr Mg O O Sr O Mg O O", "tags": "101110010000011110111100011001100101111000100010100000101101001000011010121221211211122112111121122211222212222121212122112212211112111222211212111111111111111111111111", "positions_angstrom": [[6.351, 4.072, 15.41], [4.267, 9.809, 8.948], [2.783, 1.15, 14.837], [1.845, 8.709, 14.764], [1.818, 0.676, 16.104], [1.011, 0.326, 6.901], [6.202, 9.382, 7.028], [8.077, 10.175, 14.739], [4.406, 6.244, 7.37], [1.91, 1.123, 5.799], [3.037, 5.492, 7.76], [6.726, 3.792, 5.34], [10.164, 8.204, 6.788], [1.16, 6.614, 10.088], [9.625, 9.867, 15.131], [2.21, 7.781, 12.49], [6.393, 1.302, 10.939], [7.624, 4.59, 7.758], [1.895, 9.064, 10.484], [6.905, 7.044, 11.369], [2.603, 2.739, 14.623], [3.068, 0.739, 10.559], [8.337, 10.475, 8.018], [10.288, 6.881, 9.33], [7.386, 8.302, 9.067], [2.019, 3.974, 9.525], [8.302, 9.386, 11.299], [5.408, 3.419, 7.622], [9.9, 5.67, 8.324], [2.404, 7.316, 10.859], [7.885, 4.415, 15.46], [10.489, 1.35, 7.606], [3.357, 1.663, 6.326], [2.341, 4.328, 11.11], [8.288, 2.269, 6.686], [2.304, 0.544, 13.352], [0.994, 4.21, 11.987], [6.543, 10.383, 18.346], [7.909, 8.023, 10.577], [9.252, 4.658, 5.836], [2.946, 2.609, 7.607], [0.332, 9.541, 6.175], [3.864, 7.708, 10.29], [2.288, 4.052, 7.935], [7.985, 3.82, 6.368], [8.599, 2.178, 9.322], [7.484, 2.426, 10.525], [4.647, 9.438, 7.407], [2.747, 10.078, 9.492], [0.233, 6.815, 6.153], [1.908, 10.267, 8.125], [6.268, 4.406, 8.611], [8.918, 1.454, 7.925], [4.84, 5.424, 6.004], [6.813, 9.372, 17.13], [10.433, 8.205, 8.402], [3.101, 5.762, 11.326], [8.764, 3.367, 14.388], [7.622, 9.087, 7.682], [9.215, 7.022, 10.508], [4.16, 0.255, 6.554], [5.475, 5.844, 8.578], [8.858, 2.234, 13.263], [4.175, 7.852, 7.16], [10.364, 5.351, 6.792], [8.543, 8.26, 6.629], [1.026, 4.237, 6.934], [1.447, 7.352, 13.955], [8.339, 6.33, 19.319], [4.233, 2.712, 5.41], [6.5, 3.699, 10.039], [5.255, 3.833, 6.025], [7.57, 4.017, 19.913], [6.422, 0.827, 24.413], [6.178, 2.574, 20.315], [6.425, 4.326, 24.423], [1.171, 0.825, 24.414], [5.452, 6.09, 18.754], [2.466, 9.567, 24.045], [2.438, 8.457, 17.439], [6.644, 5.969, 20.332], [9.192, 2.574, 22.654], [5.151, 0.851, 20.854], [0.011, 0.77, 20.845], [5.86, 7.785, 20.824], [8.864, 7.826, 24.466], [6.47, 6.073, 22.462], [4.017, 4.623, 18.946], [5.181, 4.434, 20.822], [6.467, 9.576, 22.456], [1.239, 5.959, 20.322], [10.31, 1.694, 12.94], [2.978, 6.769, 19.795], [4.387, 9.282, 19.343], [6.471, 2.583, 22.46], [4.988, 2.912, 18.677], [9.203, 4.395, 18.796], [1.219, 6.071, 22.462], [2.469, 2.57, 24.047], [6.423, 7.828, 24.415], [6.28, 9.714, 20.272], [7.615, 1.179, 20.287], [7.718, 9.573, 24.04], [3.939, 9.569, 22.654], [-0.195, 0.824, 22.94], [7.719, 2.572, 24.044], [1.864, 6.073, 14.808], [7.719, 6.073, 24.047], [2.468, 6.068, 24.049], [-0.196, 7.823, 22.941], [3.612, 7.82, 24.472], [0.895, 9.45, 16.424], [3.617, 4.319, 24.474], [2.344, 4.148, 19.935], [5.053, 7.821, 22.944], [0.185, 7.698, 20.477], [3.941, 6.071, 22.661], [5.013, 7.195, 11.875], [1.17, 7.82, 24.417], [-0.192, 4.324, 22.944], [7.106, 10.508, 15.978], [9.234, 0.536, 19.396], [8.863, 0.821, 24.465], [9.19, 9.575, 22.648], [3.36, 3.212, 11.706], [3.611, 0.815, 24.467], [1.221, 2.58, 22.46], [4.754, 6.637, 13.656], [-0.098, 4.372, 20.781], [0.295, 5.791, 18.497], [4.076, 7.658, 18.28], [5.058, 4.323, 22.948], [4.994, 9.198, 12.334], [1.125, 2.516, 20.256], [5.451, 8.494, 16.928], [3.944, 2.573, 22.66], [1.217, 9.571, 22.458], [8.867, 4.322, 24.467], [5.053, 0.821, 22.942], [8.345, 9.184, 19.776], [9.507, 7.837, 18.626], [1.174, 4.323, 24.422], [8.246, 2.932, 11.87], [9.191, 6.073, 22.658], [8.354, 5.828, 14.826], [1.628, 2.529, 12.914], [9.414, 5.386, 12.669], [4.607, 8.78, 14.753], [4.1, 4.664, 14.908], [4.496, 1.985, 10.813], [8.97, 7.588, 15.241], [10.363, 7.438, 13.587], [3.289, 5.577, 17.329], [7.448, 8.912, 13.984], [-0.037, 9.781, 18.278], [-0.07, 7.593, 16.685], [4.088, 0.816, 17.753], [8.049, 8.341, 17.161], [6.772, 10.133, 12.27], [2.019, 9.545, 20.179], [1.472, 6.287, 16.783], [8.587, 4.245, 16.956], [2.328, 1.323, 19.415], [-0.005, 9.773, 12.601], [10.032, 2.467, 18.898], [3.157, 9.886, 12.079], [4.232, 0.608, 15.261], [7.919, 0.897, 13.596]]}, "run_times": ["melt and quench of 2 cells with the learned potential PET-MAD, 64 runs (168 atoms): 3,238 to 5,884 s each on 4 vCPUs (AMD EPYC, Intel Xeon).", "r²SCAN relaxation, 128 runs (168 atoms): 125 to 979 s each on 16 vCPUs (AMD EPYC, Intel Xeon).", "HSE06 single point, 4 runs (168 atoms): 448 to 914 s each on 16 vCPUs (AMD EPYC, Intel Xeon)."]}